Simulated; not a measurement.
{"formula": "P4N4F8", "space_group": "P2_1/c", "property": "electric field gradients and quadrupole couplings", "method": {"name": "r²SCAN+rVV10", "program": "dft", "known_error": "In our tests on 74 crystals, 83 quadrupole couplings of various elements lay typically 10% from the measured ones, and within 25% four times in five, though small ones can be far off."}, "notes": ["The gradients are for atoms at rest. Vzz is the tensor's principal value of largest size. A coupling is the size of eQVzz/h, for the isotope's tabulated quadrupole moment Q (Stone, IAEA, INDC(NDS)-0833, 2021). A site's number counts its element's sites in the structure's order.", "The remaining notes are on the crystal's structure and ground state.", "In a crystal of molecules, the gap in r²SCAN+rVV10 was typically 35 to 45% narrower than by G₀W₀ in our tests."], "caution": "The crystal's structure or ground state is in some doubt; see the notes after the results.", "values": {"sites": {"P1": {"Vzz_1e21_V_per_m2": -6.86, "asymmetry": 0.79}, "P2": {"Vzz_1e21_V_per_m2": -7.06, "asymmetry": 0.76}, "N1": {"Vzz_1e21_V_per_m2": 6.65, "asymmetry": 0.28, "Vzz_axis": "at 15° to its shortest bond (to P)", "isotope": "14N", "quadrupole_coupling_size_MHz": 3.29, "highest_NQR_line_MHz": 2.7}, "N2": {"Vzz_1e21_V_per_m2": 6.35, "asymmetry": 0.13, "Vzz_axis": "at 21° to its shortest bond (to P)", "isotope": "14N", "quadrupole_coupling_size_MHz": 3.14, "highest_NQR_line_MHz": 2.45}, "F1": {"Vzz_1e21_V_per_m2": 17.4, "asymmetry": 0.07}, "F2": {"Vzz_1e21_V_per_m2": 17.5, "asymmetry": 0.09}, "F3": {"Vzz_1e21_V_per_m2": 17.3, "asymmetry": 0.1}, "F4": {"Vzz_1e21_V_per_m2": 17.5, "asymmetry": 0.06}}}, "structure": {"cell": {"a": 4.676, "b": 13.396, "c": 7.215, "beta": 108.86}, "sites": [["P", "4e", 0.0609, 0.1206, 0.189], ["P", "4e", 0.3528, 0.5713, 0.7108], ["N", "4e", 0.2155, 0.6102, 0.4987], ["N", "4e", 0.2817, 0.0333, 0.2769], ["F", "4e", 0.0589, 0.6585, 0.1493], ["F", "4e", 0.3094, 0.6498, 0.855], ["F", "4e", 0.2507, 0.2119, 0.1707], ["F", "4e", 0.3009, 0.0781, 0.7392]], "relaxed_in": "r²SCAN+rVV10", "starting_structure": "a calculated one from the Materials Project"}, "ground_state": {"method": "r²SCAN+rVV10", "program": "dft", "energy_above_hull_meV_per_atom": 0, "magnetic_order": "none"}, "notes_on_the_results": {"notes": ["By Löwdin's projections, N1's p orbital along the axis of Vzz holds 1.33 electrons, and the two across it 1.65 each on average; N2's p orbital along the axis of Vzz holds 1.32 electrons, and the two across it 1.64 each on average. These counts move charge from anions to cations, so they compare only between sites with like neighbours, and to about 0.03 electron. In our tests such counts followed large changes of a gradient, but not always those of about 10%.", "The remaining notes are on the crystal's structure and ground state.", "The crystal's relaxation moved far from the starting structure."]}, "run_times": {"this_property": ["r²SCAN+rVV10 single point with electric field gradients (32 atoms, 96 k-points): 20 s on 16 vCPUs (Intel Xeon).", "r²SCAN+rVV10 single point (32 atoms, 96 k-points): 13 s on 16 vCPUs (AMD EPYC).", "Together these used 8.8 vCPU-minutes."]}}